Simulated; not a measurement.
{"material": "amorphous Ti₀.₇Al₀.₃O₁.₈₅ on InGaP₂", "family": "amorphous insulators on silicon, germanium and other cubic channels", "design": {"channel": "InGaP2", "host": "Ti", "guest": "Al", "share": 0.3, "nitrogen": 0}, "what": "one periodic stack of amorphous Ti₀.₇Al₀.₃O₁.₈₅ and InGaP₂(001), with two interfaces", "formula": "Al14Ga24In24Ti33O99P40", "method": "A stack is periodic, with two abrupt interfaces on InGaP₂(001), and has no native oxide, interlayer, hydrogen or fixed charge. Both of the channel's faces end in Ga and In. The insulator has just enough extra anions to take the electrons of the faces' cut bonds. The channel is an unstrained, ordered cell of eight atoms, and not a random alloy. The insulator was melted and quenched between the faces by the learned potential PET-MAD, with every mass set to 25 u, under restraints that keep the channel whole, its back bonds free of anions, the anions apart and the film unpolarised. Then r²SCAN relaxed it for up to about eight steps at one k-point, with the channel's inner planes held, and lined up the two sides by the potentials at their atoms. The insulator's edges are medians over 6 cells of the glass alone, which PET-MAD quenched and r²SCAN relaxed. They are from PBE0 with 1/ε∞ of exact exchange, in one snapshot of PET-MAD's zero-point and 300 K vibrations. The channel's edges are HSE06's at r²SCAN's lattice, with the valence edge raised as spin–orbit coupling raises r²SCAN's. The code is our DFT code, but for the channel's lattice and spin–orbit shift and the glass's ε∞, which are VASP's.", "check_against_measurements": {"summary": "This method failed its check, against internal photoemission from one group on 12 channels and photoemission from seven groups on silicon. Between channels, a change in the insulator's conduction edge over the channel's valence edge was 0.68 eV off (root mean square), where 0.5 was allowed and predicting no change gives 0.70. A change of insulator was 0.69 eV off for electrons, against 0.64, and 0.87 for holes, against 0.92. Without silica, both were about twice as far off as predicting no change. Against internal photoemission, the conduction edges of insulators other than silica lay 0.5 eV too low on silicon, on average, and 0.5 eV too high on germanium. Barriers for holes were 0.7 eV too high on average, and Al₂O₃'s and HfO₂'s on silicon 0.9 to 2.3 eV too high. Nine of the alloy channels weren't compared, SiGe among them. The channel's gap, which the barrier for electrons subtracts, is unchecked, as are the density, the permittivity and the bonds.", "properties": {}}, "caveats": ["The potential feels no long-range field, and it sets where the ions near the interface end up, and so the interface's dipole. Melting eight pairs again in r²SCAN moved their mean barriers by up to 0.7 eV, and the standard errors leave that out.", "A stack has a gap if r²SCAN gives it over 0.3 eV at its one k-point. The others are averaged in, and the mean is unsound if they are the majority.", "By our own rule, a cell is partly crystallised if its cations' strongest Bragg peak is over half a perfect crystal's. Glassy ones have 0.15 to 0.4 of it, and some lie between.", "The hybrid's gaps of these glasses can miss those of real films by about 2 eV either way. Silica's is 9.9 eV against a measured 8.9 (Afanas'ev and Stesmans, 2000)."], "this_stack": {"electron_barrier_ev": 1.45, "hole_barrier_ev": 2.099, "r2scan_gap_at_one_k_point_ev": 1.937}, "mean_of_all_stacks": {"electron_barrier_ev": 0.91, "hole_barrier_ev": 2.639, "percent_with_a_gap": 100.0}, "partly_crystallised": false, "strongest_bragg_peak_of_the_cations": 0.255, "mean_atom_of_the_channel_faces": {"bonds_to_insulator_anions": 2.125, "bonds_to_insulator_cations": 0.375, "bonds_along_the_face": 0.0, "share_with_under_four_bonds": 0.0}, "largest_force_left_ev_angstrom": 0.079, "quench_ps": 13.8, "structure_from_learned_potential": {"lattice_angstrom": [[11.355, 0.0, 0.0], [0.0, 11.355, 0.0], [0.0, 0.0, 31.814]], "sites_fractional": [["Ga", 0.0143, 0.021, 0.4388], ["In", 0.2375, 0.2486, 0.4547], ["Ga", 0.0173, 0.507, 0.4368], ["In", 0.2553, 0.7388, 0.4459], ["Ga", 0.5318, 0.0221, 0.4564], ["In", 0.743, 0.2493, 0.4462], ["Ga", 0.5075, 0.4925, 0.4352], ["In", 0.7134, 0.7242, 0.4544], ["P", 0.1198, 0.3637, 0.3988], ["P", 0.3907, 0.1292, 0.4106], ["P", 0.1229, 0.8743, 0.4032], ["P", 0.3913, 0.627, 0.3982], ["P", 0.6225, 0.3669, 0.3957], ["P", 0.8889, 0.1384, 0.3973], ["P", 0.6102, 0.8726, 0.4069], ["P", 0.879, 0.6334, 0.406], ["Ga", 0.0017, 0.2517, 0.3536], ["In", 0.2588, 0.005, 0.3598], ["Ga", 0.0002, 0.7538, 0.3585], ["In", 0.2519, 0.4995, 0.3568], ["Ga", 0.4965, 0.2458, 0.3571], ["In", 0.7501, 0.9979, 0.3598], ["Ga", 0.5031, 0.7549, 0.3568], ["In", 0.7565, 0.5048, 0.3566], ["P", 0.1144, 0.125, 0.3123], ["P", 0.3856, 0.375, 0.3123], ["P", 0.1144, 0.625, 0.3123], ["P", 0.3856, 0.875, 0.3123], ["P", 0.6144, 0.125, 0.3123], ["P", 0.8856, 0.375, 0.3123], ["P", 0.6144, 0.625, 0.3123], ["P", 0.8856, 0.875, 0.3123], ["Ga", 0.0, 0.0, 0.2677], ["In", 0.25, 0.25, 0.2677], ["Ga", 0.0, 0.5, 0.2677], ["In", 0.25, 0.75, 0.2677], ["Ga", 0.5, 0.0, 0.2677], ["In", 0.75, 0.25, 0.2677], ["Ga", 0.5, 0.5, 0.2677], ["In", 0.75, 0.75, 0.2677], ["P", 0.1144, 0.375, 0.2231], ["P", 0.3856, 0.125, 0.2231], ["P", 0.1144, 0.875, 0.2231], ["P", 0.3856, 0.625, 0.2231], ["P", 0.6144, 0.375, 0.2231], ["P", 0.8856, 0.125, 0.2231], ["P", 0.6144, 0.875, 0.2231], ["P", 0.8856, 0.625, 0.2231], ["Ga", 0.0, 0.25, 0.1785], ["In", 0.25, 0.0, 0.1785], ["Ga", 0.0, 0.75, 0.1785], ["In", 0.25, 0.5, 0.1785], ["Ga", 0.5, 0.25, 0.1785], ["In", 0.75, 0.0, 0.1785], ["Ga", 0.5, 0.75, 0.1785], ["In", 0.75, 0.5, 0.1785], ["P", 0.1144, 0.125, 0.1338], ["P", 0.3856, 0.375, 0.1338], ["P", 0.1144, 0.625, 0.1338], ["P", 0.3856, 0.875, 0.1338], ["P", 0.6144, 0.125, 0.1338], ["P", 0.8856, 0.375, 0.1338], ["P", 0.6144, 0.625, 0.1338], ["P", 0.8856, 0.875, 0.1338], ["Ga", 0.0011, 0.999, 0.0875], ["In", 0.2506, 0.2495, 0.0868], ["Ga", 0.001, 0.4985, 0.0915], ["In", 0.2484, 0.752, 0.0884], ["Ga", 0.495, 0.0044, 0.0909], ["In", 0.7505, 0.2504, 0.0874], ["Ga", 0.4979, 0.4962, 0.0895], ["In", 0.751, 0.7516, 0.0909], ["P", 0.1129, 0.3821, 0.0447], ["P", 0.3821, 0.116, 0.0413], ["P", 0.115, 0.8755, 0.0406], ["P", 0.3847, 0.6196, 0.0449], ["P", 0.6097, 0.3744, 0.0423], ["P", 0.8846, 0.121, 0.0418], ["P", 0.6135, 0.8824, 0.0505], ["P", 0.8879, 0.6222, 0.0495], ["Ga", 0.9873, 0.2657, 0.0015], ["In", 0.2681, 0.974, 0.9928], ["Ga", 0.997, 0.7384, 0.0014], ["In", 0.2255, 0.5265, 0.9997], ["Ga", 0.5115, 0.2303, 0.9987], ["In", 0.7378, 0.001, 0.0004], ["Ga", 0.5056, 0.7538, 0.0083], ["In", 0.7293, 0.5294, 0.0056], ["O", 0.4701, 0.7712, 0.8823], ["O", 0.1884, 0.6285, 0.6964], ["O", 0.764, 0.3815, 0.4944], ["O", 0.3095, 0.7951, 0.581], ["O", 0.9327, 0.5703, 0.6114], ["O", 0.1991, 0.9419, 0.5266], ["Ti", 0.0815, 0.7457, 0.7092], ["Al", 0.1886, 0.8379, 0.6137], ["Ti", 0.7648, 0.4169, 0.7965], ["O", 0.8201, 0.5897, 0.9496], ["O", 0.8555, 0.1179, 0.8578], ["O", 0.3612, 0.3544, 0.5782], ["O", 0.5423, 0.4214, 0.5424], ["Ti", 0.7044, 0.7229, 0.5686], ["O", 0.7047, 0.3974, 0.914], ["O", 0.4539, 0.9796, 0.6707], ["O", 0.6042, 0.1746, 0.8856], ["Ti", 0.7528, 0.7537, 0.944], ["O", 0.8731, 0.815, 0.9758], ["Al", 0.1473, 0.1542, 0.9193], ["O", 0.2771, 0.1766, 0.8084], ["O", 0.6195, 0.567, 0.7023], ["Al", 0.1835, 0.2434, 0.8439], ["O", 0.4463, 0.9624, 0.5871], ["O", 0.3895, 0.8278, 0.9761], ["Ti", 0.9446, 0.2643, 0.612], ["O", 0.9375, 0.7226, 0.6884], ["O", 0.1494, 0.917, 0.8373], ["Ti", 0.0252, 0.4816, 0.8504], ["O", 0.273, 0.5208, 0.9341], ["Ti", 0.3193, 0.5376, 0.694], ["O", 0.5411, 0.3395, 0.7306], ["O", 0.1252, 0.3763, 0.8289], ["O", 0.6096, 0.1238, 0.9712], ["O", 0.8872, 0.4962, 0.8203], ["O", 0.2953, 0.8501, 0.6559], ["Al", 0.2029, 0.8346, 0.7942], ["O", 0.1267, 0.31, 0.6248], ["Al", 0.5184, 0.337, 0.597], ["O", 0.4702, 0.3901, 0.8813], ["O", 0.7116, 0.7713, 0.5156], ["O", 0.4005, 0.1148, 0.7303], ["Ti", 0.0509, 0.0191, 0.659], ["O", 0.2292, 0.3522, 0.5107], ["Ti", 0.8292, 0.9831, 0.5984], ["O", 0.4043, 0.5441, 0.74], ["Ti", 0.3872, 0.4267, 0.521], ["O", 0.1184, 0.9083, 0.6941], ["O", 0.2804, 0.376, 0.688], ["O", 0.085, 0.2031, 0.9642], ["O", 0.6679, 0.9891, 0.621], ["Ti", 0.6165, 0.9516, 0.6748], ["O", 0.7, 0.3025, 0.8327], ["O", 0.6197, 0.7859, 0.8094], ["O", 0.026, 0.2474, 0.5553], ["O", 0.7154, 0.9198, 0.718], ["O", 0.108, 0.1119, 0.4778], ["Ti", 0.3538, 0.377, 0.9174], ["O", 0.0563, 0.3298, 0.7185], ["O", 0.4831, 0.2671, 0.6465], ["Al", 0.6642, 0.483, 0.5164], ["Al", 0.0649, 0.6055, 0.5873], ["O", 0.8753, 0.1897, 0.4949], ["O", 0.5676, 0.2, 0.5719], ["Al", 0.5491, 0.4906, 0.7436], ["O", 0.8721, 0.9057, 0.8203], ["O", 0.1484, 0.5902, 0.456], ["Al", 0.1763, 0.6421, 0.918], ["O", 0.3668, 0.8052, 0.4901], ["O", 0.1061, 0.6502, 0.9694], ["Ti", 0.7405, 0.0659, 0.7411], ["Ti", 0.7824, 0.4801, 0.6136], ["O", 0.9057, 0.9602, 0.6485], ["Ti", 0.5713, 0.05, 0.5642], ["Al", 0.6122, 0.3289, 0.8787], ["Ti", 0.9669, 0.0101, 0.8523], ["O", 0.6671, 0.9771, 0.8662], ["O", 0.2089, 0.0123, 0.9306], ["O", 0.9715, 0.4097, 0.8978], ["Al", 0.3886, 0.839, 0.9206], ["O", 0.1205, 0.9798, 0.6094], ["O", 0.2493, 0.2636, 0.8967], ["Ti", 0.9063, 0.2849, 0.708], ["O", 0.6746, 0.0923, 0.4701], ["Al", 0.898, 0.7112, 0.6354], ["Ti", 0.4674, 0.8134, 0.8276], ["Ti", 0.5895, 0.0332, 0.9176], ["Ti", 0.2038, 0.3115, 0.5725], ["O", 0.9449, 0.0108, 0.5475], ["Ti", 0.1062, 0.0687, 0.5373], ["O", 0.1384, 0.4746, 0.5713], ["O", 0.8476, 0.1475, 0.6026], ["O", 0.4433, 0.9867, 0.9174], ["O", 0.5624, 0.7916, 0.6641], ["O", 0.4126, 0.3163, 0.9642], ["Ti", 0.9122, 0.333, 0.5213], ["O", 0.3178, 0.5662, 0.5179], ["O", 0.0898, 0.1365, 0.8673], ["O", 0.8908, 0.9436, 0.4664], ["O", 0.6781, 0.0919, 0.7906], ["O", 0.238, 0.7873, 0.9109], ["O", 0.3335, 0.7589, 0.8057], ["Ti", 0.2982, 0.9823, 0.6974], ["O", 0.6138, 0.5673, 0.4721], ["O", 0.852, 0.3732, 0.5736], ["Al", 0.149, 0.9065, 0.8927], ["O", 0.2685, 0.9468, 0.7561], ["O", 0.478, 0.0078, 0.512], ["Ti", 0.5817, 0.62, 0.654], ["O", 0.7436, 0.6393, 0.6331], ["O", 0.08, 0.6587, 0.5352], ["O", 0.8166, 0.3614, 0.7457], ["O", 0.2256, 0.1544, 0.5596], ["O", 0.9968, 0.9316, 0.8997], ["O", 0.6233, 0.4489, 0.6207], ["O", 0.4182, 0.3866, 0.466], ["O", 0.8342, 0.8079, 0.5943], ["O", 0.2122, 0.1104, 0.6808], ["Ti", 0.1628, 0.2743, 0.6802], ["O", 0.4415, 0.9741, 0.8189], ["Ti", 0.7364, 0.8464, 0.8419], ["Ti", 0.3582, 0.0649, 0.7838], ["O", 0.6375, 0.1193, 0.6987], ["O", 0.8803, 0.1374, 0.7312], ["Ti", 0.1543, 0.5363, 0.5139], ["O", 0.7354, 0.5642, 0.5561], ["O", 0.0787, 0.7329, 0.6189], ["O", 0.7636, 0.7531, 0.8881], ["O", 0.9988, 0.1783, 0.6627], ["O", 0.4188, 0.5947, 0.6518], ["O", 0.6282, 0.6801, 0.9794], ["Ti", 0.3501, 0.8956, 0.5343], ["Al", 0.7071, 0.133, 0.8429], ["O", 0.0988, 0.6086, 0.8734], ["O", 0.6769, 0.9103, 0.947], ["O", 0.8595, 0.3609, 0.6529], ["O", 0.5531, 0.7401, 0.5885], ["Ti", 0.4399, 0.8351, 0.6235], ["O", 0.0962, 0.7632, 0.7643], ["O", 0.6405, 0.5054, 0.7873], ["Ti", 0.8255, 0.0362, 0.5048], ["Ti", 0.5041, 0.2211, 0.6983], ["Ti", 0.8473, 0.4375, 0.931], ["O", 0.8701, 0.3644, 0.9814], ["O", 0.004, 0.4404, 0.4921], ["O", 0.7185, 0.994, 0.5466]]}, "structure_after_r2scan": {"lattice_angstrom": [[11.355, 0.0, 0.0], [0.0, 11.355, 0.0], [0.0, 0.0, 31.814]], "sites_fractional": [["Ga", 0.0116, 0.0216, 0.4401], ["In", 0.2322, 0.2469, 0.4554], ["Ga", 0.0127, 0.5053, 0.436], ["In", 0.2519, 0.7377, 0.446], ["Ga", 0.5294, 0.0213, 0.4559], ["In", 0.7398, 0.2489, 0.4458], ["Ga", 0.5045, 0.4934, 0.4352], ["In", 0.7126, 0.7231, 0.4542], ["P", 0.1174, 0.3621, 0.399], ["P", 0.3879, 0.1299, 0.411], ["P", 0.1195, 0.8744, 0.4038], ["P", 0.3893, 0.6279, 0.3982], ["P", 0.6187, 0.3668, 0.3956], ["P", 0.8878, 0.1394, 0.3977], ["P", 0.6086, 0.8717, 0.407], ["P", 0.8767, 0.6338, 0.4057], ["Ga", 0.0009, 0.2507, 0.3533], ["In", 0.2573, 0.0037, 0.3603], ["Ga", 0.9995, 0.7533, 0.3583], ["In", 0.2506, 0.4983, 0.3571], ["Ga", 0.494, 0.2444, 0.357], ["In", 0.7494, 0.997, 0.3603], ["Ga", 0.5025, 0.7546, 0.3567], ["In", 0.7549, 0.5037, 0.3568], ["P", 0.1144, 0.125, 0.3123], ["P", 0.3856, 0.375, 0.3123], ["P", 0.1144, 0.625, 0.3123], ["P", 0.3856, 0.875, 0.3123], ["P", 0.6144, 0.125, 0.3123], ["P", 0.8856, 0.375, 0.3123], ["P", 0.6144, 0.625, 0.3123], ["P", 0.8856, 0.875, 0.3123], ["Ga", 0.0, 0.0, 0.2677], ["In", 0.25, 0.25, 0.2677], ["Ga", 0.0, 0.5, 0.2677], ["In", 0.25, 0.75, 0.2677], ["Ga", 0.5, 0.0, 0.2677], ["In", 0.75, 0.25, 0.2677], ["Ga", 0.5, 0.5, 0.2677], ["In", 0.75, 0.75, 0.2677], ["P", 0.1144, 0.375, 0.2231], ["P", 0.3856, 0.125, 0.2231], ["P", 0.1144, 0.875, 0.2231], ["P", 0.3856, 0.625, 0.2231], ["P", 0.6144, 0.375, 0.2231], ["P", 0.8856, 0.125, 0.2231], ["P", 0.6144, 0.875, 0.2231], ["P", 0.8856, 0.625, 0.2231], ["Ga", 0.0, 0.25, 0.1785], ["In", 0.25, 0.0, 0.1785], ["Ga", 0.0, 0.75, 0.1785], ["In", 0.25, 0.5, 0.1785], ["Ga", 0.5, 0.25, 0.1785], ["In", 0.75, 0.0, 0.1785], ["Ga", 0.5, 0.75, 0.1785], ["In", 0.75, 0.5, 0.1785], ["P", 0.1144, 0.125, 0.1338], ["P", 0.3856, 0.375, 0.1338], ["P", 0.1144, 0.625, 0.1338], ["P", 0.3856, 0.875, 0.1338], ["P", 0.6144, 0.125, 0.1338], ["P", 0.8856, 0.375, 0.1338], ["P", 0.6144, 0.625, 0.1338], ["P", 0.8856, 0.875, 0.1338], ["Ga", 0.0011, 0.9996, 0.0875], ["In", 0.2509, 0.2491, 0.0865], ["Ga", 0.0007, 0.4988, 0.0912], ["In", 0.2485, 0.7524, 0.088], ["Ga", 0.4954, 0.004, 0.0904], ["In", 0.7504, 0.2504, 0.0871], ["Ga", 0.4982, 0.4961, 0.0893], ["In", 0.7511, 0.7514, 0.0906], ["P", 0.1136, 0.383, 0.0442], ["P", 0.382, 0.1159, 0.0405], ["P", 0.1153, 0.8772, 0.0401], ["P", 0.3857, 0.6205, 0.0443], ["P", 0.61, 0.3752, 0.0419], ["P", 0.8847, 0.1214, 0.0416], ["P", 0.6136, 0.882, 0.0496], ["P", 0.8869, 0.6216, 0.0487], ["Ga", 0.9871, 0.267, 0.0014], ["In", 0.2673, 0.9755, 0.9912], ["Ga", 0.9955, 0.7406, 0.0015], ["In", 0.2252, 0.5291, 0.9995], ["Ga", 0.5115, 0.232, 0.9982], ["In", 0.7396, 0.9991, 0.9996], ["Ga", 0.5053, 0.755, 0.0066], ["In", 0.7287, 0.5298, 0.0041], ["O", 0.4675, 0.7799, 0.8793], ["O", 0.1812, 0.6287, 0.6948], ["O", 0.7577, 0.3803, 0.4947], ["O", 0.3056, 0.795, 0.5799], ["O", 0.9251, 0.5735, 0.6103], ["O", 0.197, 0.9432, 0.526], ["Ti", 0.0768, 0.7479, 0.7077], ["Al", 0.1841, 0.8379, 0.6121], ["Ti", 0.7573, 0.4241, 0.7969], ["O", 0.821, 0.5903, 0.9478], ["O", 0.8523, 0.1254, 0.8594], ["O", 0.3535, 0.3589, 0.5783], ["O", 0.536, 0.4234, 0.5425], ["Ti", 0.6976, 0.7251, 0.5679], ["O", 0.6998, 0.3965, 0.9161], ["O", 0.446, 0.9798, 0.6707], ["O", 0.6016, 0.1781, 0.8856], ["Ti", 0.7538, 0.7546, 0.9428], ["O", 0.8715, 0.8176, 0.9757], ["Al", 0.1465, 0.1584, 0.9184], ["O", 0.2724, 0.1875, 0.8075], ["O", 0.6119, 0.568, 0.7033], ["Al", 0.18, 0.2533, 0.8436], ["O", 0.439, 0.9651, 0.5867], ["O", 0.388, 0.8275, 0.9745], ["Ti", 0.9356, 0.2657, 0.6115], ["O", 0.9316, 0.7251, 0.688], ["O", 0.151, 0.9197, 0.8359], ["Ti", 0.0177, 0.4866, 0.8508], ["O", 0.2725, 0.5255, 0.9336], ["Ti", 0.3114, 0.5356, 0.6944], ["O", 0.5343, 0.3417, 0.7315], ["O", 0.1187, 0.3849, 0.828], ["O", 0.6104, 0.1245, 0.9712], ["O", 0.8773, 0.5039, 0.8222], ["O", 0.2892, 0.8506, 0.6547], ["Al", 0.2019, 0.8393, 0.7922], ["O", 0.1203, 0.3171, 0.6247], ["Al", 0.5109, 0.3412, 0.5963], ["O", 0.4681, 0.3948, 0.8805], ["O", 0.7076, 0.7738, 0.5151], ["O", 0.3903, 0.1207, 0.7288], ["Ti", 0.0467, 0.0217, 0.6566], ["O", 0.223, 0.354, 0.5107], ["Ti", 0.8211, 0.9852, 0.5981], ["O", 0.3944, 0.5441, 0.7408], ["Ti", 0.3808, 0.4293, 0.5204], ["O", 0.1129, 0.9113, 0.6921], ["O", 0.2755, 0.3732, 0.6889], ["O", 0.0833, 0.2026, 0.9638], ["O", 0.6604, 0.9888, 0.6213], ["Ti", 0.608, 0.9509, 0.6747], ["O", 0.6975, 0.307, 0.8331], ["O", 0.6202, 0.7972, 0.8072], ["O", 0.0177, 0.25, 0.5563], ["O", 0.7082, 0.9221, 0.7175], ["O", 0.1039, 0.1118, 0.4793], ["Ti", 0.3535, 0.3819, 0.9172], ["O", 0.0485, 0.3308, 0.7177], ["O", 0.478, 0.2725, 0.6462], ["Al", 0.6588, 0.4833, 0.5163], ["Al", 0.0571, 0.6089, 0.5861], ["O", 0.8714, 0.19, 0.4954], ["O", 0.5602, 0.2026, 0.5718], ["Al", 0.5399, 0.4929, 0.7444], ["O", 0.8705, 0.916, 0.8194], ["O", 0.143, 0.5901, 0.4551], ["Al", 0.1737, 0.646, 0.9181], ["O", 0.3661, 0.8075, 0.4888], ["O", 0.1064, 0.654, 0.9698], ["Ti", 0.7322, 0.0694, 0.7402], ["Ti", 0.7753, 0.4831, 0.613], ["O", 0.9017, 0.9626, 0.6473], ["Ti", 0.5635, 0.0525, 0.5636], ["Al", 0.6094, 0.3323, 0.879], ["Ti", 0.9639, 0.0194, 0.8519], ["O", 0.667, 0.9811, 0.8661], ["O", 0.208, 0.0158, 0.9289], ["O", 0.9689, 0.4056, 0.8972], ["Al", 0.387, 0.8424, 0.9189], ["O", 0.1167, 0.98, 0.6069], ["O", 0.2459, 0.2708, 0.8963], ["Ti", 0.8969, 0.2919, 0.7076], ["O", 0.6717, 0.0919, 0.4702], ["Al", 0.8892, 0.7122, 0.6353], ["Ti", 0.467, 0.8241, 0.8248], ["Ti", 0.589, 0.0361, 0.9178], ["Ti", 0.1964, 0.3156, 0.5723], ["O", 0.9374, 0.0119, 0.5485], ["Ti", 0.1018, 0.0671, 0.539], ["O", 0.1293, 0.4778, 0.5701], ["O", 0.8364, 0.1501, 0.6029], ["O", 0.4426, 0.99, 0.9179], ["O", 0.5518, 0.7901, 0.6635], ["O", 0.4128, 0.319, 0.9635], ["Ti", 0.9061, 0.3341, 0.5212], ["O", 0.3107, 0.5688, 0.5171], ["O", 0.0887, 0.143, 0.8663], ["O", 0.8879, 0.9437, 0.4673], ["O", 0.6768, 0.0961, 0.7907], ["O", 0.2358, 0.7904, 0.9096], ["O", 0.3359, 0.7669, 0.8018], ["Ti", 0.2904, 0.9843, 0.6958], ["O", 0.6105, 0.5684, 0.4722], ["O", 0.8437, 0.3751, 0.5734], ["Al", 0.1479, 0.9103, 0.8909], ["O", 0.2609, 0.9533, 0.7545], ["O", 0.4737, 0.0095, 0.5117], ["Ti", 0.5736, 0.6162, 0.6544], ["O", 0.7362, 0.6398, 0.6338], ["O", 0.0735, 0.6621, 0.5341], ["O", 0.8106, 0.3704, 0.7459], ["O", 0.2184, 0.1575, 0.5601], ["O", 0.9961, 0.9379, 0.8984], ["O", 0.6152, 0.453, 0.6205], ["O", 0.4128, 0.3886, 0.466], ["O", 0.8258, 0.809, 0.5946], ["O", 0.2065, 0.1124, 0.6777], ["Ti", 0.1553, 0.2758, 0.6793], ["O", 0.4392, 0.985, 0.816], ["Ti", 0.7367, 0.8524, 0.841], ["Ti", 0.3491, 0.0732, 0.7824], ["O", 0.6261, 0.1201, 0.6989], ["O", 0.8697, 0.1432, 0.7289], ["Ti", 0.1469, 0.5387, 0.5128], ["O", 0.7287, 0.5659, 0.556], ["O", 0.0736, 0.7344, 0.6181], ["O", 0.7653, 0.7574, 0.8867], ["O", 0.9934, 0.1799, 0.661], ["O", 0.4118, 0.5876, 0.6524], ["O", 0.6283, 0.6813, 0.9777], ["Ti", 0.3476, 0.8962, 0.5333], ["Al", 0.7047, 0.1372, 0.8431], ["O", 0.0897, 0.6127, 0.8748], ["O", 0.6769, 0.9112, 0.9458], ["O", 0.8514, 0.3645, 0.6528], ["O", 0.5467, 0.7418, 0.5874], ["Ti", 0.4345, 0.8362, 0.6224], ["O", 0.0947, 0.7669, 0.7627], ["O", 0.6305, 0.5098, 0.7884], ["Ti", 0.8195, 0.0369, 0.5047], ["Ti", 0.4955, 0.2259, 0.6982], ["Ti", 0.8456, 0.4362, 0.9306], ["O", 0.8705, 0.3682, 0.9817], ["O", 0.9976, 0.441, 0.4915], ["O", 0.7112, 0.9962, 0.5469]]}, "definitions": "The barrier for holes is the channel's valence edge less the insulator's, and that for electrons is the insulator's conduction edge less the channel's. By our own rule, the glass's valence edge passes over one filled level for every 20 anions, which in oxides usually puts it 0.2 to 0.7 eV under the highest, and with nitrogen can put it further. Its conduction edge passes over up to as many empty levels that are spread over fewer than ten atoms.", "run_times": ["r²SCAN and HSE06 on the channel's crystal in our DFT code (8 atoms): 85 s on 16 vCPUs (Intel Xeon).", "melt, quench and vibrations of the glass with PET-MAD, 6 runs (114 atoms): 1,011 to 3,259 s each on 4 vCPUs (AMD EPYC, Intel Xeon).", "r²SCAN relaxation of the glass in our DFT code, 6 runs (114 atoms): 155 to 1,145 s each on 16 vCPUs (AMD EPYC, Intel Xeon).", "levels of the glass in our DFT code, once with HSE06 and twice with dielectric-dependent PBE0, 6 runs (114 atoms): 428 to 789 s each on 16 vCPUs (AMD EPYC, Intel Xeon).", "melt and quench of the insulator on the channel with PET-MAD, 10 runs (234 atoms): 508 to 1,256 s each on 16 vCPUs (AMD EPYC, Intel Xeon).", "r²SCAN relaxation of the stack in our DFT code, 10 runs (234 atoms): 165 to 894 s each on 16 vCPUs (AMD EPYC, Intel Xeon)."]}